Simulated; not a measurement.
{"formula": "Ge3TeSe2", "space_group": "P3m1", "property": "point defect", "of": {"defect": "Se on Ge's site", "site": ["Ge", "1b", "1/3", "2/3", 0.323]}, "method": {"name": "HSE06 supercell at one k-point, with the atoms held where r²SCAN+rVV10 left them after a search in PBEsol, and corrected for its size", "program": "VASP 6.6.1, with our DFT code for the band gap and the permittivities, our DFT code for the step to the valence-band top, and pydefect 0.10.1 for the correction", "known_error": "This sort of defect wasn't checked systematically, but donors' levels deeper than 0.1 eV were 0.3 eV from measured ones on average, and anion vacancies' 0.5 eV. Any check of this hybrid's levels against measurement, here or in the notes, used r²SCAN's step from the supercell's highest filled level to the valence-band top. None was repeated with the hybrid's own step, which is used here. That step is calculated in our DFT code, and is taken to be the same in VASP."}, "notes": ["Charges from +2 to −2 were calculated, in a supercell of 54 atoms whose images lie 12.0 Å apart. There, at one mean-value k-point, away from Γ, VASP relaxed 23 defect structures with PBEsol, and then, with r²SCAN+rVV10, the best at each charge that the defect held. A relaxation stops, often at its first step in the second functional, once it is predicted to gain under 4 meV more in the first or 8 meV in the second, and that gain is counted. One that runs out of steps may have up to 50 meV left. The size correction (after Kumagai and Oba) uses a static permittivity of 35 to 99 by axis. Of three sites it is on the one that is lowest at a charge of +2, by 0.28 and 0.36 eV in PBEsol. Its other charges were started only there, and on another site its levels may differ.", "Only the nearest neighbours are listed, so longer bonds may be left out.", "The remaining notes are on the crystal's structure and ground state.", "Without spin–orbit coupling, a narrow gap in r²SCAN+rVV10 of a compound of Sb, Te, Hg or Tl can be too wide as well as too narrow.", "With spin–orbit coupling a gap in r²SCAN+rVV10 is usually too narrow, so it needn't be nearer the real one than the gap without."], "caution": "Some of these results are doubtful; see the notes after them.", "structure": {"cell": {"a": 4.007, "c": 10.456}, "sites": [["Ge", "1a", 0, 0, 0], ["Ge", "1b", "1/3", "2/3", 0.323], ["Ge", "1c", "2/3", "1/3", 0.6801], ["Te", "1a", 0, 0, 0.4702], ["Se", "1b", "1/3", "2/3", 0.8038], ["Se", "1c", "2/3", "1/3", 0.1246]], "relaxed_in": "r²SCAN+rVV10", "starting_structure": "a calculated one from the Open Quantum Materials Database"}, "values": {"host_band_gap_eV": 0.69, "stable_charges": [0, -2], "further_charges_may_be_stable": true, "transition_levels": [{"charges": "0/-2", "above_valence_band_eV": 0.18, "below_conduction_band_eV": 0.51}]}, "ground_state": {"method": "r²SCAN+rVV10", "program": "our DFT code", "energy_above_hull_meV_per_atom": 55, "magnetic_order": "none"}, "notes_on_the_results": {"notes": ["VASP then ran HSE06 on three of the defect's structures and on the perfect cell, with the atoms held. Those are the states that were stable in r²SCAN or might become so, and the hybrid hasn't tested any other charge. The valence-band top is the perfect cell's highest level, moved by HSE06's own step from its k-point to the true top, and the gap of 0.7 eV is HSE06's by our DFT code. These values leave out spin–orbit coupling, which narrows the ground state's gap by 0.12 eV. The step from the perfect cell's highest filled level to the valence-band top is 0.16 eV, by two HSE06 runs in our DFT code on r²SCAN+rVV10's structures: the perfect supercell at its one k-point, and the crystal's own cell on a k-mesh. Having only one k-point shifts that level, usually downwards through the exact exchange, and counting the step from it cancels that error.", "As the Fermi level rises through the gap, the defect's charge seems to go from 0 to −2. (0/−2) lies 0.18 eV above the valence-band top and 0.51 eV below the conduction-band bottom. It takes more than one electron at once (negative U), and there the charge −1 lies 0.18 eV higher by a hydrogen-like estimate. No positive state was found to be stable in the gap.", "Counting from the valence-band top, the study from r²SCAN+rVV10's energies, in the same gap, has (0/−2) at 0.14 eV.", "At a charge of 0, it has 2 Te at 2.60 to 2.63 Å and 1 Se at 3.20 Å, where Ge had 3 Te at 2.78 Å and 3 Se at 3.11 Å (of which 1 Te is now 3.37 Å away and 2 Se are now 3.37 Å away), and lies 0.5 Å off the site. At a charge of −2, it has 1 Se at 2.37 Å, 2 Ge at 2.61 to 2.74 Å and 1 Te at 3.00 Å, where Ge had 3 Te at 2.78 Å and 3 Se at 3.11 Å (of which 2 Te are now 3.41 to 4.28 Å away and 2 Se are now 3.54 to 3.79 Å away), and lies 1.7 Å off the site, and one Se atom has moved 0.7 Å away from the defect's site.", "The study in r²SCAN has this doubt. By a count of its electrons it could be a donor, but no run at a positive charge gave a state that is counted. r²SCAN's valence band lies above HSE06's, and may cover a donor level. So any level near that band may be wrong, and a positive charge may be stable.", "The study in r²SCAN has these doubts, which the hybrid hasn't tested. A separate search, for the crystal's doping limits, found this defect lower, with a formation energy at the valence-band top of 1.13 eV at a charge of +2, though perhaps on another site. So a stable charge or a level may be missing or wrong here."]}, "run_times": {"this_property": ["Our DFT code, r²SCAN single point, 2 runs (6 atoms): 5 s (72 k-points) and 8 s (243 k-points) on 4 vCPUs.", "Our DFT code, r²SCAN single point with band energies (6 atoms, 192 k-points, bands at 124 k-points): 11 s on 16 vCPUs (Intel Xeon).", "Our DFT code, r²SCAN single point with band energies, 2 runs (6 atoms, 192 k-points): 6 s (bands at 15 k-points) and 14 s (bands at 39 k-points) on 4 vCPUs.", "Our DFT code, HSE06 single point with band energies, 2 runs (6 atoms, 144 k-points): 58 s (bands at 1 k-point) and 1.9 min (bands at 5 k-points) on 16 vCPUs.", "Our DFT code, r²SCAN single point with band energies (6 atoms, 144 k-points, bands at 4 k-points): 9 s on 4 vCPUs (Intel Xeon Platinum 8488C).", "Our DFT code, r²SCAN DFPT Γ-point phonons, permittivity and Born charges with their ground state (6 atoms, 243 k-points, 1,125-point k-mesh for the density and further k-points of its own for the field's response): 12 min on 4 vCPUs (Intel Xeon Platinum 8488C).", "pydefect, finite-size charge corrections, 22 runs: 2 to 3 s each on 4 vCPUs, summing to 51 s.", "Our DFT code, HSE06 single point of the perfect supercell for the step to the valence-band top (54 atoms, 1 k-point): 59 s on 16 vCPUs (Intel Xeon).", "Our DFT code, HSE06 single point with band edges for the step to the valence-band top (6 atoms, 147 k-points): 78 s on 16 vCPUs (Intel Xeon).", "Its runs, timed or not, include those on the perfect crystal, and the semilocal search for the defect's structures."]}}